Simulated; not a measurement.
{"formula": "MnSc2S4", "space_group": "Fd-3m", "property": "magnetic ordering temperature, exchange couplings and magnons", "method": {"name": "r²SCAN fit to collinear orders' energies, with a classical Monte Carlo", "program": "The DFT code and UppASD 6.0.2", "known_error": "On insulators in our tests, it came within a quarter of the measured ordering temperature for 8 of 17, and was mostly too high."}, "notes": ["These values belong to the calculated collinear order, which may well not be the real one, and another order would have others.", "The couplings are from the energies of collinear orders, with the relaxed crystal held. 9 runs were made, in cells of up to 28 atoms. The k-meshes have 25 to 27 points.", "The model leaves out anisotropy, which can hold a collinear order against a small gain.", "The Curie–Weiss temperature is much rougher than an ordering temperature, and can have the wrong sign where couplings compete.", "A coupling's neighbours are the number of such pairs that an atom of its first site has, on average.", "With the same couplings, quantum spins S would have mean-field and Curie–Weiss temperatures (S + 1)/S times as large as these classical ones.", "For Cr, Mn, Fe and Ni, r²SCAN's couplings are about 1.2 to 2.2 times too strong (judging by Alaei et al., arXiv:2504.15764). Classical spins order too low, which partly hides that in the temperature.", "The remaining notes are on the crystal's structure and ground state.", "r²SCAN can choose the wrong magnetic order, or give one to a crystal that really has none."], "caution": "Some of these results are doubtful; see the notes after them.", "structure": {"origin_choice": 2, "cell": {"a": 10.605}, "sites": [["Mn", "8a", 0.125, 0.125, 0.125], ["Sc", "16d", 0.5, 0.5, 0.5], ["S", "32e", 0.2566, 0.2566, 0.2566]], "relaxed_in": "r²SCAN", "starting_structure": "a measured one from the Crystallography Open Database"}, "values": {"neel_temperature_K": null, "mean_field_temperature_K": null, "curie_weiss_temperature_K": -42, "model_keeps_the_order": false, "magnon_bandwidth_meV": null, "mean_spins_with_what_they_induce_μB": {"Mn": 5.0}, "chief_couplings": [{"pair": "Mn–Mn", "distance_Å": 4.59, "neighbours": 4, "spins": "half opposed", "J_meV": 0.32}, {"pair": "Mn–Mn", "distance_Å": 7.5, "neighbours": 12, "spins": "67% opposed", "J_meV": -0.73}, {"pair": "Mn–Mn", "distance_Å": 8.79, "neighbours": 12, "spins": "half opposed", "J_meV": -0.27}]}, "measured": ["The measured magnetic order is antiferromagnetic, helical, k = (0.75, 0.75, 0), at 1.38 K, by neutron diffraction, on a single crystal (Gao et al., arXiv:1605.04199, 2016).", "The measured Néel temperature is about 2.3 K (quoted by Gao et al., arXiv:1605.04199, 2016).", "The measured Weiss temperature is −22.9 K (quoted by Guratinder et al., arXiv:2204.00677, 2022).", "A real order can be non-collinear, or repeat over a longer distance than any of the few arrangements that are calculated.", "A measured Weiss temperature is the intercept of a fit, and depends on the range that is fitted and on the crystal field as well as on the exchange.", "Measured: Curie-Weiss temperature -21 K (spinel).", "Measured: Curie-Weiss temperature -22.9 K."], "ground_state": {"method": "r²SCAN", "program": "dft", "energy_above_hull_meV_per_atom": 0, "magnetic_order": "antiferromagnetic"}, "notes_on_the_results": {"notes": ["They are fitted to E = −Σ J e·e over pairs of unit vectors, so a positive J favours parallel spins. There are 3 couplings, out to 8.8 Å, which take in those of longer bonds. The fit misses the energies by 0.09 meV per spin, where those energies span 6.9 meV per spin. So large a misfit could hide weak couplings that matter, so the results are rough.", "All of one atom's couplings add up to: Mn +2.94 meV. In such a sum each counts as positive where it favours this order. In the model, parallel spins lie 6.8 meV per spin above this order, with the structure held.", "Cooled in UppASD, the model ends in a spiral or canted state, 0.27 meV per spin below this order. That gain is 15.5% of the cooled state's energy. In that state the Mn–Mn pairs at 7.50 Å that are opposed in this order have a mean cosine of −0.65, and the Mn–Mn pairs at 7.50 Å that are parallel in this order have a mean cosine of +0.43.", "In a classical Monte Carlo (UppASD) the cooled state orders at 4.2 K, against 13 K in mean field. Since that state isn't the collinear order that was calculated, neither of its temperatures is given as a value.", "The remaining notes are on the crystal's structure and ground state.", "Without a U, the gap in r²SCAN of a compound with moments on an open d shell can be several times too narrow."]}, "run_times": {"this_property": ["r²SCAN single point (28 atoms, 3×3×3 k-mesh, spin-polarised): 12 s on 16 vCPUs (Intel Xeon).", "r²SCAN single point, 8 runs (spin-polarised): from 17 s (14 atoms, 3×3×3 k-mesh) to 78 s (28 atoms, 3×3×3 k-mesh) on 4 vCPUs, summing to 5.7 min.", "UppASD, classical Heisenberg Monte Carlo temperature scan with the model's ground state (4 spins and 56 couplings per cell, supercells of some thousands of spins): 27 s on 16 vCPUs (Intel Xeon).", "Together these used 33 vCPU-minutes."]}}